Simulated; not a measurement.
{"formula": "Pb6Se5S", "space_group": "C2/m", "property": "refractive index and optical absorption", "method": {"name": "r²SCAN with spin–orbit coupling, by independent particles, with the shift that would give HSE06's gap without the coupling, and without excitons, local fields or phonons", "program": "dft"}, "notes": ["Optical spectrum by independent particles, in the DFT code with r²SCAN and spin–orbit coupling, on the structure that r²SCAN+rVV10 relaxed, without excitons, local fields or phonons. Each transition is smeared by 0.1 eV, which limits how well an onset is placed.", "The remaining notes are on the crystal's structure and ground state.", "Without spin–orbit coupling, the gap in r²SCAN+rVV10 of a compound of Pb, Bi or Po can be far wider than the real one, as it is in PbTe and Bi₂Te₃.", "With spin–orbit coupling a gap in r²SCAN+rVV10 is usually too narrow, so it needn't be nearer the real one than the gap without."], "caution": "Some of these results are doubtful; see the notes after them.", "structure": {"cell": {"a": 7.481, "b": 12.962, "c": 7.48, "beta": 109.49}, "sites": [["Pb", "4i", 0.2554, 0, 0.7465], ["Pb", "8j", 0.2458, 0.3364, 0.7469], ["Se", "2a", 0, 0, 0], ["Se", "4g", 0, 0.3307, 0], ["Se", "4h", 0, 0.1659, 0.5], ["S", "2d", 0, 0.5, 0.5]], "relaxed_in": "r²SCAN+rVV10", "starting_structure": "a calculated one from the Alexandria database"}, "values": {"refractive_index_at_589_nm": null, "onset_of_direct_absorption_at_1_per_μm_eV": null}, "ground_state": {"method": "r²SCAN+rVV10", "program": "dft", "energy_above_hull_meV_per_atom": 3, "magnetic_order": "none"}, "notes_on_the_results": {"notes": ["Since the unshifted direct gap with the coupling is so narrow, none of the figures in these notes is given as a value.", "Every transition is moved up by 0.13 eV, which without the coupling would make the least direct gap 0.74 eV, as in HSE06. The coupling narrows r²SCAN's least direct gap by 0.54 eV, to 0.06 eV, which the shift makes 0.19 eV. It narrows r²SCAN's band gap by 0.54 eV, and the same change turns the 0.73 eV in HSE06 into 0.19 eV.", "Averaged over polarisations, absorption reaches 1 per μm (10⁴ cm⁻¹) at 0.19 eV, which is at the band gap of 0.19 eV, and 10 per μm at 0.19 eV. At 589 nm (2.10 eV) it is 41 per μm.", "All polarisations reach 1 per μm together, at 0.19 eV.", "Up to 7 eV, the mean ε₂, smoothed by 0.1 eV, has a peak of 35 at 2.8 eV.", "With the ions held, the mean permittivity is 152.13 in the static limit, for a long-wave index of 12.33 and a birefringence of 0.143. At 589 nm the mean refractive index is 5.16 (5.07 nearly perpendicular to the ab plane, 5.19 along b and 5.22 at 5° from a), with a birefringence of 0.147. That photon's energy lies above the direct gap, so the index there is the real part of a complex one, and can change fast with the wavelength. The mean index rises by 0.4835 from 656 to 486 nm, for an Abbe number of 8.6, which doesn't count, since the crystal absorbs at or near those wavelengths.", "Sunlight (AM1.5G) offers 69.0 mA/cm² above the band gap of 0.19 eV, of which a film 500 nm thick on a mirror, with no reflection at its front, absorbs 66.4. With only the radiative loss of a perfect absorber with that gap, the film's efficiency would be 1.2%.", "Without the coupling, by the same functional and shift, absorption would reach 1 per μm at 1.03 eV, which is 0.30 eV above its band gap of 0.73 eV; the spread between polarisations would be 0.13 eV; at 589 nm the absorption would be 21 per μm and the index 5.06; the film's efficiency would be 20.6%.", "The shift exceeds the unshifted direct gap with the coupling, so the strength of the absorption near the edge is uncertain. With the coupling the unshifted direct gap is under 0.15 eV. In this sum one k-point at so narrow a gap stands for its whole cell of the mesh, or is missed, so the absorption near the edge and the permittivity can be out several times over."], "on_the_method": {"known_error": "Our tests don't cover a spectrum that fails its checks."}}, "run_times": {"this_property": ["r²SCAN single point, 2 runs (12 atoms): 12 s (3×3×3 k-mesh) and 31 s (5×5×5 k-mesh) on 4 vCPUs (Intel Xeon).", "r²SCAN single point with band energies, 2 runs (12 atoms, 80 k-points): 13 s (bands at 37 k-points) and 20 s (bands at 136 k-points) on 16 vCPUs (Intel Xeon).", "HSE06 single point with band energies (12 atoms, 60 k-points, bands at 3 k-points): 36 s on 32 vCPUs (Intel Xeon).", "r²SCAN+SOC single point with band energies (12 atoms, 60 k-points, with a search for the band edges over many further k-points): 17 s on 16 vCPUs (AMD EPYC).", "r²SCAN+SOC ground state and band symmetries (12 atoms, 4×4×4 k-mesh): 1.8 min on 16 vCPUs (Intel Xeon).", "r²SCAN+SOC single point with independent-particle optics (12 atoms, 100 k-points, 800-point k-mesh for the optics, 292 bands): 12 min on 16 vCPUs (Intel Xeon).", "r²SCAN single point with independent-particle optics (12 atoms, 100 k-points, 800-point k-mesh for the optics, 146 bands): 64 s on 16 vCPUs (Intel Xeon).", "r²SCAN single point with independent-particle optics (12 atoms, 96 k-points, 24-point k-mesh for the optics, 146 bands, k·p interpolation between the k-points): 2.3 min on 4 vCPUs (Intel Xeon).", "Together these used 4.7 vCPU-hours."]}}